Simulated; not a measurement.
{"formula": "TlTbP2Se6", "space_group": "P2_1", "property": "second-order optical susceptibility", "method": {"name": "r²SCAN perturbation theory to third order, for the electrons at low frequency with the ions held, on the structure from r²SCAN+rVV10", "program": "Our DFT code, with our own scripts for the figures over directions", "known_error": "In our tests on 17 crystals with gaps over 1.5 eV in r²SCAN, a main entry was typically 15% from the one measured with infrared light and at worst 3 times it, in NaNO₂, and small entries were far rougher."}, "notes": ["The response has local fields but no excitons, and keeps r²SCAN's own gap, which is about 1.7 eV on its k-mesh, though a mesh can miss the band edges.", "d is half of χ⁽²⁾, in Voigt's notation with x, y and z along a, b and c. Symmetry, and Kleinman's at low frequency, gives the entries that aren't listed, and all change sign in the inverted crystal.", "A powder's d is Kurtz and Perry's root mean square over orientations, which ignores phase matching. The largest d is a size, without its sign.", "The values leave out spin–orbit coupling.", "The remaining notes are on the crystal's structure and ground state.", "Tb is calculated as trivalent, with its 4f electrons held in the core, so their moment and levels are left out. Its PAW file is pslibrary's, regenerated with an added f projector that was set by agreement with VASP.", "The gap in r²SCAN+rVV10 is typically 20 to 30% too narrow, by our tests.", "The ground state's values with spin–orbit coupling are our DFT code's without it, plus the changes that VASP finds in r²SCAN, since our DFT code can't add it with our PAW files that hold 4f electrons in the core."], "structure": {"cell": {"a": 6.761, "b": 7.54, "c": 10.163, "beta": 90.83}, "sites": [["Tl", "2a", 0.1824, 0, 0.4916], ["Tb", "2a", 0.2862, 0.7779, 0.9981], ["P", "2a", 0.1865, 0.2865, 0.8225], ["P", "2a", 0.3125, 0.5065, 0.7012], ["Se", "2a", 0.0917, 0.6915, 0.2601], ["Se", "2a", 0.0993, 0.7178, 0.7297], ["Se", "2a", 0.129, 0.4113, 0.0164], ["Se", "2a", 0.3517, 0.411, 0.5057], ["Se", "2a", 0.425, 0.0859, 0.8275], ["Se", "2a", 0.4267, 0.0875, 0.1752]], "relaxed_in": "r²SCAN+rVV10", "starting_structure": "a calculated one from the Materials Project"}, "values": {"powder_d_pm_per_V": 20.5, "largest_d_with_pump_and_harmonic_polarised_alike_pm_per_V": 39.5, "light_polarised_for_that_d": "along b", "d_pm_per_V": {"d22": 39.5, "d23": 11.0, "d16": 3.69, "d14": -1.97}, "refractive_indices_for_light_polarised": {"along b": 2.728, "at θ = 61° from z and φ = 180° from x": 2.728, "at θ = 29° from z and φ = 0° from x": 2.771}, "miller_ratio_pm_per_V": 0.074}, "ground_state": {"method": "r²SCAN+rVV10", "program": "our DFT code", "energy_above_hull_meV_per_atom": 0, "magnetic_order_without_4f_moments": "none"}, "notes_on_the_results": {"notes": ["Miller's ratio is the powder's d over the cube of the mean linear susceptibility. The run bounds its own numerical error at 0.87 pm/V in an entry of d.", "The tests that give the known error had no compound of Tl or Tb."]}, "run_times": {"this_property": ["Our DFT code, r²SCAN DFPT Raman tensors and χ⁽²⁾ with their ground state (20 atoms, 36 k-points, 288-point k-mesh for the field's response in a reduced basis): 91 min on 32 vCPUs (Intel Xeon)."]}}